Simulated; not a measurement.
{"formula": "NaTl2YCl6", "space_group": "P2_1/c", "property": "electric field gradients and quadrupole couplings", "method": {"name": "r²SCAN+rVV10", "program": "dft", "known_error": "In our tests on 74 crystals, 83 quadrupole couplings of various elements lay typically 10% from the measured ones, and within 25% four times in five, though small ones can be far off."}, "notes": ["The gradients are for atoms at rest. Vzz is the tensor's principal value of largest size. A coupling is the size of eQVzz/h, for the isotope's tabulated quadrupole moment Q (Stone, IAEA, INDC(NDS)-0833, 2021). A site's number counts its element's sites in the structure's order.", "Spin–orbit coupling is left out, which can move the gradients at and beside Tl. In our tests it moved some heavy elements' by next to nothing, and Bi's in Bi₂Se₃ by over half.", "We haven't compared a gradient at Tl with measurement, so the known error doesn't cover it.", "The remaining notes are on the crystal's structure and ground state.", "The gap of a halide in r²SCAN+rVV10 is typically 25 to 35% too narrow, by our tests.", "With spin–orbit coupling a gap in r²SCAN+rVV10 is usually too narrow, so it needn't be nearer the real one than the gap without."], "caution": "Some of these results are doubtful; see the notes after them.", "structure": {"cell": {"a": 7.154, "b": 7.517, "c": 12.55, "beta": 124.05}, "sites": [["Na", "2a", 0, 0, 0], ["Tl", "4e", 0.2281, 0.068, 0.7488], ["Y", "2d", 0.5, 0, 0.5], ["Cl", "4e", 0.1572, 0.1911, 0.4589], ["Cl", "4e", 0.2706, 0.7052, 0.4588], ["Cl", "4e", 0.3402, 0.0151, 0.254]], "relaxed_in": "r²SCAN+rVV10", "starting_structure": "a calculated one from the Alexandria database"}, "values": {"sites": {"Na": {"Vzz_1e21_V_per_m2": -0.116, "asymmetry": 0.96, "isotope": "23Na", "quadrupole_coupling_size_MHz": 0.292, "highest_NQR_line_MHz": 0.167}, "Tl": {"Vzz_1e21_V_per_m2": -3.58, "asymmetry": 0.36}, "Y": {"Vzz_1e21_V_per_m2": -0.46, "asymmetry": 0.55}, "Cl1": {"Vzz_1e21_V_per_m2": 2.48, "asymmetry": 0.24, "Vzz_axis": "towards a neighbouring Y", "isotope": "35Cl", "quadrupole_coupling_size_MHz": 4.9, "highest_NQR_line_MHz": 2.48}, "Cl2": {"Vzz_1e21_V_per_m2": 3.14, "asymmetry": 0.36, "Vzz_axis": "towards a neighbouring Y", "isotope": "35Cl", "quadrupole_coupling_size_MHz": 6.21, "highest_NQR_line_MHz": 3.17}, "Cl3": {"Vzz_1e21_V_per_m2": 2.49, "asymmetry": 0.9, "Vzz_axis": "towards a neighbouring Y", "isotope": "35Cl", "quadrupole_coupling_size_MHz": 4.91, "highest_NQR_line_MHz": 2.77}}}, "ground_state": {"method": "r²SCAN+rVV10", "program": "dft", "energy_above_hull_meV_per_atom": 12, "magnetic_order": "none"}, "notes_on_the_results": {"notes": ["By Löwdin's projections, Cl1's p orbital along the axis of Vzz holds 1.82 electrons, and the two across it 1.85 each on average; Cl2's p orbital along the axis of Vzz holds 1.81 electrons, and the two across it 1.86 each on average; Cl3's p orbital along the axis of Vzz holds 1.81 electrons, and the two across it 1.85 each on average. These counts move charge from anions to cations, so they compare only between sites with like neighbours, and to about 0.03 electron. In our tests an imbalance of under 0.2 electron followed the gradient poorly.", "Where the asymmetry is near 1, Vzz's sign and axis say little."]}, "run_times": {"this_property": ["r²SCAN+rVV10 single point with electric field gradients (20 atoms, 72 k-points): 16 s on 16 vCPUs (Intel Xeon).", "r²SCAN+rVV10 single point (20 atoms, 72 k-points): 37 s on 16 vCPUs (Intel Xeon).", "Together these used 14 vCPU-minutes."]}}